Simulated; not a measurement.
{"step": "SiH4* + F* → SiH3* + HF*", "face": "MnP-type RhSi(011)", "about": "Part of a network of reactions for the thermal atomic layer deposition of RhSi on itself. The slab was cut from the crystal at rev-vdW-DF2's lattice (a = 5.570, b = 3.107, c = 6.393 Å), and is 7.0 Å thick, with its lowest 50% of atoms held and Si outermost. In rev-vdW-DF2 it had the lowest surface energy of 38 endings of 9 low-index faces that aren't polar, each in its smallest cell, at chemical potentials midway between those of the film's equilibria with its two neighbouring solids. In rev-vdW-DF2's tests of this slab with Cl, CO and an adatom, a finer k-mesh than the energies' moved an energy of adsorption by up to 0.02 eV (1.2%), and more held layers by 0.05 eV (3.8%), where the percentages are of those energies' mean size. The film is taken to be this form of the crystal, though it may grow in another, or be amorphous.", "method": "Plane-wave PAW DFT in our DFT code. rev-vdW-DF2 made the structures and vibrations, from starts that learned potentials proposed, and r²SCAN+rVV10, optB88-vdW and RPBE are single points on those structures. optB88-vdW is close kin to rev-vdW-DF2, so their agreement shows little, and RPBE has no dispersion, so it binds large fragments too weakly. A star marks what is adsorbed. Each fragment is alone in its cell on a clean face, where a film that grows is crowded and rough. Energies are electronic, with no zero-point energy unless they say so. The slab is Rh48Si48, with its lowest 48 atoms held, in a cell of 1.58 nm² by 25 Å, with a dipole correction. Its k-mesh is 2×2 shifted for structures and 2×2 shifted for energies, which are extrapolated from a Gaussian smearing of 0.2 eV. Each energy had a search for lower electronic states. rev-vdW-DF2's also tested for a magnet, and the other methods have spin only where it found one. Wavenumbers are with the slab held still, so by the reduced mass the stretch of a bond to one of its atoms is too low, by up to about half where that atom is much the lighter. Reactants and products are each at their lowest found, and apart, from runs that aren't among those timed here. For a metal complex that any cycle doses, a whole silane, H2, O2, O3 and N2O, that is only among the forms in which it lands from the gas. Atoms count as bonded within 1.22 times the sum of their covalent radii plus 0.1 Å, and hollows of different stacking aren't told apart.", "search": "The learned potential PET-MAD began 36 scans and 80 guesses with the bonds half made, and refined the lowest, which it also tried at 24 other places. Another learned potential climbed from 32 copies of the lowest tops. DFT tried 1 of the lowest paths, and a lower one may exist. Moves between sites and conformers are taken to be faster than the step. One calculator jumped between all these structures, which is the likely cause of any warning on its trajectory's energy.", "known_errors": ["Against 15 barriers of small molecules on Ru, Rh, Ir and NiAl, derived from measurements (three are those of functionals that match molecular beams, one of them RPBE), the mean absolute error was 0.41 eV (46% of the mean size) in rev-vdW-DF2, 0.50 (55%) in r²SCAN+rVV10, 0.35 (39%) in optB88-vdW and 0.16 (18%) in RPBE. On average rev-vdW-DF2 put the 7 from the gas 0.56 eV (77%) too low, the 5 splittings on the surface 0.29 eV (31%) too low and the 3 recombinations 0.28 eV (22%) too high. In rev-vdW-DF2, 29 differences between them of over 0.2 eV (0.87 on average) were 58% off, and 86% had the right sign. So rev-vdW-DF2 missed our pass mark (0.2 eV and 25%, with differences under 50% off and 85% right in sign). RPBE met it. Trends between faces are barely tested. No measured case had a halogen, a precursor or a large ligand, or was on Mo or a silicide.", "A random 162 steps were searched again on PET-MAD alone, about three times as hard and from another seed. In rev-vdW-DF2 its top was over 0.1 eV lower (about 14% of a typical barrier) in 24, and that much higher in 11. Only 10 of the lower ones were converged saddles that lead to the products, and those were at most 0.5 eV lower.", "As a test of the program alone, VASP made r²SCAN+rVV10 single points on the same structures for 1099 steps of smaller fragments without spin. Its barriers differed from our DFT code's by a mean 0.004 eV (0.6% of their mean size), and by at most 0.03."], "outcome": "On the lowest proposed path DFT couldn't converge this step's saddle, so the barrier is only an estimate, which may be too high or too low. The top is no stationary point: DFT relaxed it with its reacting coordinates held where PET-MAD's path was highest, and with springs on any other bond within the adsorbate that was about to part. Its distances from the slab were held too, as a first relaxation slid away from that point or was otherwise unsound. ", "reaction_energy_eV": {"rev-vdW-DF2": 0.57, "r²SCAN+rVV10": 0.64, "optB88-vdW": 0.7, "RPBE": 0.56, "range": "0.14 eV, 23% of their mean size (0.13 eV without RPBE)", "signs": "agree"}, "in_rev-vdW-DF2": {"apart": {"SiH4*": "Si to 1 Rh; H to 1 Rh", "F*": "F to 1 Si", "HF*": "no bond to the slab", "SiH3*": "Si to 2 Rh; H to 1 Rh"}, "at_the_top": {"bonds_to_the_slab_Å": {"Si1–Rh(s)": [2.34, 2.5], "H4–Rh(s)": [1.8], "F6–Si(s)": [2.05]}, "own_bonds_Å": {"Si1–H2": 1.5, "Si1–H4": 1.65, "Si1–H5": 1.51, "H3–F6": 1.04}, "bader_charge_e": 0.1, "bader_charges_e": {"Si1": 2.04, "H2": -0.64, "H3": 0.59, "H4": -0.49, "H5": -0.65, "F6": -0.75}, "work_function_eV": {"clean": 4.84, "with_it": 4.76}, "d_band_centre_of_the_bonded_atoms_when_clean_eV": -2.07, "largest_move_of_a_slab_atom_Å": 0.24, "wavenumbers_cm-1": "70i 75 97 131 193 309 369 490 621 653 732 805 910 1212 1426 2033 2128 2160", "structure_Å": "Si1 0.00 0.00 1.44; H2 0.58 1.01 2.37; H3 3.15 1.63 1.59; H4 -1.61 0.35 1.45; H5 -0.14 -1.29 2.22; F6 3.34 0.68 1.99; Rh(s) 0.97 -0.25 -0.67; Rh(s) -1.63 0.79 -0.30; Si(s) 3.28 0.10 0.02"}}, "run_times": ["a search for a fragment's poses with the learned potential PET-MAD (101 atoms): 139 s on 16 vCPUs (AMD EPYC).", "a search for a step's saddles with the learned potential PET-MAD (102 atoms): 4,821 s on 16 vCPUs (AMD EPYC).", "rev-vdW-DF2 search for a saddle and its ends in our DFT code, with the learned potential PET-MAD choosing the steps, 2 runs (102 atoms): 759 to 3,785 s each on 16 vCPUs (AMD EPYC).", "rev-vdW-DF2 relaxation of a slab in our DFT code (96 atoms): 34 s on 16 vCPUs (AMD EPYC).", "rev-vdW-DF2 single point on a slab in our DFT code, with a search for lower electronic states, 3 runs (96 to 102 atoms): 30 to 274 s each on 16 vCPUs (AMD EPYC).", "r²SCAN+rVV10 single point on a slab in our DFT code, with a search for lower electronic states, 2 runs (96 to 102 atoms): 138 to 165 s each on 16 vCPUs (AMD EPYC).", "optB88-vdW single point on a slab in our DFT code, with a search for lower electronic states, 2 runs (96 to 102 atoms): 26 to 99 s each on 16 vCPUs (AMD EPYC, Intel Xeon).", "RPBE single point on a slab in our DFT code, with a search for lower electronic states, 2 runs (96 to 102 atoms): 19 to 38 s each on 16 vCPUs (AMD EPYC, Intel Xeon).", "searches for saddles and their ends with a learned potential, and not DFT (102 atoms): 45 s on one shared H100.", "rev-vdW-DF2 relaxation of a held top in our DFT code, with the learned potential PET-MAD choosing the steps (102 atoms): 142 s on 16 vCPUs (Intel Xeon).", "rev-vdW-DF2 force constants of an adsorbate by finite differences in our DFT code (102 atoms): 1,530 s on 16 vCPUs (Intel Xeon)."]}